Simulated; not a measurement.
{"formula": "Na2PO2N", "space_group": "Cmc2_1", "property": "relaxed structure and formation energy", "method": {"name": "r²SCAN", "program": "dft", "known_error": "On oxides and halides in our tests, it missed measured formation enthalpies by 0.07 eV per atom and volumes by 1% on average. Its competing phases and elements may have used any of our builds. Put on one zero, their energies agreed within 0.13 meV per atom in nine of ten, but about one magnetic run in fifty ended in another state."}, "notes": ["A learned potential took the relaxation's first steps, and DFT finished it. No distortion of lower symmetry was looked for, except any that an order of spins or orbitals brings, so the crystal may be unstable against one.", "The hull is built from a list of measured and predicted phases of these elements, in the same method. Most of those were relaxed by a learned potential and then loosely by DFT, which in a few left the potential's cell as it was.", "The formation energy is relative to bcc Na, black P (measured enthalpies usually start from red P or else from white P, which lies higher), O₂ molecules and N₂ molecules.", "Our list of phases has no other structure of this formula, so none was compared.", "The gap in r²SCAN is typically 20 to 30% too narrow, by our tests."], "values": {"formation_energy_eV_per_atom": -1.859, "energy_above_hull_meV_per_atom": 0, "cohesive_energy_eV_per_atom": 4.53, "band_gap_eV": 4.29, "gap_is_direct": false, "least_direct_gap_eV": 4.38, "density_g_per_cm3": 2.73, "volume_Å3_per_atom": 12.46, "magnetic_order": "none", "dimensions_of_bonding": 3, "is_polar": true, "nearest_neighbours_Å": {"P–O": 1.56, "P–N": 1.62, "Na–O": 2.3}, "neighbours": {"Na": "4 O (2 at 2.30, 1 at 2.37 and 1 at 2.60 Å) and 1 N at 2.36 Å", "P": "2 O at 1.56 Å and 2 N at 1.62 and 1.63 Å", "O": "1 P at 1.56 Å and 4 Na (2 at 2.30, 1 at 2.37 and 1 at 2.60 Å)", "N": "2 P at 1.62 and 1.63 Å (133° apart) and 2 Na at 2.36 Å"}, "shortest_distances_of_other_pairs_Å": {"Na–Na": 3.1}, "lowest_mixture_of_other_formulas": [{"formula": "Na3PO4", "space_group": "P-42_1c", "share_of_atoms": 0.667, "formation_energy_eV_per_atom": -2.371, "structure_is_from": "the Materials Project"}, {"formula": "NaPN2", "space_group": "I-42d", "share_of_atoms": 0.333, "formation_energy_eV_per_atom": -0.804, "structure_is_from": "the Materials Project"}], "energy_above_that_mixture_meV_per_atom": -10}, "structure": {"cell": {"a": 10.107, "b": 6.087, "c": 4.863}, "sites": [["Na", "8b", 0.162, 0.1577, 0], ["P", "4a", 0, 0.3581, 0.4662], ["O", "8b", 0.1246, 0.2149, 0.525], ["N", "4a", 0, 0.4146, 0.1386]], "relaxed_in": "r²SCAN", "before_relaxation": {"source": "a calculated one, made by putting other elements into a structure from the Materials Project or the Crystallography Open Database and relaxing it with the learned potential PET-OMat", "space_group": "Cmc2_1", "cell": {"a": 10.257, "b": 6.119, "c": 4.931}, "sites": [["Na", "8b", 0.1607, 0.1605, 0], ["P", "4a", 0, 0.3587, 0.4711], ["O", "8b", 0.1241, 0.2153, 0.5272], ["N", "4a", 0, 0.4154, 0.1454]]}}, "notes_on_the_results": {"notes": ["Through its 4 O and 1 N, Na shares edges with 4 Na and 1 P, and corners with 5 Na (Na–N/O–Na 88 to 156°) and 4 P. Through its 2 O and 2 N, P shares edges with 2 Na, and corners with 8 Na and 2 P (P–N–P 133°).", "The relaxed crystal is itself among the listed phases, one from OQMD.", "No moments survive from a start with parallel spins.", "The band gap is indirect, from a point near k = (0, 0.48, 0) to Γ. The least direct gap lies at Γ. Here k is in the reciprocal axes of the conventional cell."]}, "run_times": {"relaxation_and_ground_state": ["The learned potential PET-MAD, first guess at the structure, which DFT may not use (12 atoms): 13 s on 4 vCPUs (AMD EPYC).", "r²SCAN single point, 2 runs (12 atoms): 13 s (240 k-points) and 18 s (72 k-points, spin-polarised) on 4 vCPUs (Intel Xeon).", "r²SCAN relaxation (12 atoms, 72 k-points, 6 steps): 21 s on 4 vCPUs (Intel Xeon Platinum 8488C).", "r²SCAN single point with band energies, 3 runs (12 atoms, 72 k-points): from 8 s (bands at 7 k-points) to 14 s (bands at 84 k-points) on 4 vCPUs, summing to 31 s.", "Together these used 6.4 vCPU-minutes."]}}